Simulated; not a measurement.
{"formula": "Cu3TaTe4", "space_group": "P-43m", "property": "point defect", "of": {"defect": "Ti on Ta's site"}, "method": {"name": "r²SCAN+rVV10 supercell at one k-point, searched from several starting structures in PBEsol, corrected for its size, and set against HSE06's band edges", "program": "VASP 6.6.1, with our DFT code for the band edges and the permittivity, and pydefect 0.10.1 for the correction", "known_error": "Twenty-four acceptors' levels were 0.26 eV from measured ones on average, and mostly too deep; formation energies were 0.5 eV off for Schottky and Frenkel pairs, nearly all in halides, and a like calculation of neutral oxygen vacancies was 0.8 eV off."}, "notes": ["Charges from +1 to −1 were calculated, in a supercell of 48 atoms whose images lie 10.2 Å apart. There, at one mean-value k-point, away from Γ, VASP relaxed eight defect structures with PBEsol, and then, with r²SCAN+rVV10, the best at each charge that the defect held. A relaxation stops, often at its first step in the second functional, once it is predicted to gain under 4 meV more in the first or 8 meV in the second, and that gain is counted. One that runs out of steps may have up to 50 meV left. The size correction (after Kumagai and Oba) uses a static permittivity of 9.2.", "Where Ti has a partly filled d or f shell, its levels are less sure, since r²SCAN misplaces such a shell.", "Only the nearest neighbours are listed, so longer bonds may be left out.", "The remaining notes are on the crystal's structure and ground state.", "r²SCAN+rVV10 puts Cu's and Ag's filled d levels too high, so such a compound's gap is typically 0.6 to 1.1 eV too narrow, and can close."], "values": {"host_band_gap_eV": 1.72, "stable_charges": [0, -1], "transition_levels": [{"charges": "0/-1", "above_valence_band_eV": 0.1, "below_conduction_band_eV": 1.62, "kind": "shallow acceptor"}], "formation_energy_with_fermi_level_at_valence_band_top_eV": {"0": 0.47, "-1": 0.57}, "formation_energy_with_fermi_level_in_mid_gap_eV": -0.29, "growth_for_these_energies": {"favours_the_defect": "most", "chemical_potentials_from_elements_at_0_K_eV": {"Ti": -2.63, "Ta": -1.94}, "in_equilibrium_with": ["solid CuTe from the Materials Project", "solid Cu₂TiTe₃ from the Materials Project"]}}, "structure": {"cell": {"a": 5.903}, "sites": [["Cu", "3c", 0, 0.5, 0.5], ["Ta", "1b", 0.5, 0.5, 0.5], ["Te", "4e", 0.2409, 0.2409, 0.2409]], "relaxed_in": "r²SCAN+rVV10", "starting_structure": "a calculated one from the Materials Project"}, "ground_state": {"method": "r²SCAN+rVV10", "program": "our DFT code", "energy_above_hull_meV_per_atom": 0, "magnetic_order": "none"}, "notes_on_the_results": {"notes": ["Aligned by the mean electrostatic potential, HSE06's valence-band top lies 0.35 eV below r²SCAN+rVV10's, and its conduction-band bottom 0.12 eV above r²SCAN+rVV10's, whose gap is 1.25 eV with the supercell's settings. These values leave out spin–orbit coupling, which narrows the ground state's gap by 0.09 eV. Unless it is said below, a deep level stays put while those edges move, so its depth changes by that edge's shift.", "The level (0/−1) is shallow: no deeper state of its hole was found by a search that began in PBEsol, and a hydrogen-like model with a calculated band mass of 0.6 free-electron masses binds it by roughly 0.098 eV.", "At a charge of −1, it has 4 Te at 2.64 Å and 6 Cu at 2.94 to 2.96 Å, where Ta had 4 Te at 2.65 Å and 6 Cu at 2.95 Å.", "With the Fermi level less than 1.15 eV below the conduction-band bottom its energy is below zero, so it would form until it had pushed the Fermi level back."]}, "run_times": {"this_property": ["Our DFT code, r²SCAN single point, 2 runs (8 atoms): 6 s (54 k-points) and 14 s (256 k-points) on 4 vCPUs.", "Our DFT code, r²SCAN single point with band energies, 3 runs (8 atoms): from 7 s (5×5×5 k-mesh, bands at 4 k-points) to 19 s (54 k-points, bands at 29 k-points) on 4 vCPUs, summing to 38 s.", "Our DFT code, HSE06 single point with band energies (8 atoms, 5×5×5 k-mesh, bands at 6 k-points): 1.9 min on 16 vCPUs (Intel Xeon).", "Our DFT code, r²SCAN DFPT Γ-point phonons, permittivity and Born charges with their ground state (8 atoms, 5×5×5 k-mesh, further k-points of its own for the field's response): 22 s on 16 vCPUs (AMD EPYC).", "pydefect, finite-size charge corrections, 8 runs: 2 to 3 s each on 4 vCPUs (Intel Xeon), summing to 18 s.", "Its runs, timed or not, include those on the perfect crystal, and any on an element, but not those behind its hull of competing phases."]}}